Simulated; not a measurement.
{"formula": "NdTeF", "space_group": "P4/nmm", "property": "band gap under pressure", "method": {"name": "r²SCAN, from cells of slightly less and more volume with the shape and atoms relaxed, at 0 K", "program": "our DFT code", "known_error": "In our tests of r²SCAN on nine mostly stiff crystals without moments, the gap's dE/d ln V was on average 1.0 eV from the measured one and its dE/dP 7 meV per GPa, though a soft crystal's error per GPa can be many times that; none of those tests used our PAW files with 4f in the core."}, "notes": ["With 4f held in the core, the band edges are those of the other electrons, and the real crystal may have a 4f level between them.", "The slopes leave out spin–orbit coupling, which can change them.", "The remaining notes are on the crystal's structure and ground state.", "Nd is calculated as trivalent, with its 4f electrons held in the core, so their moment and levels are left out. Its PAW file is pslibrary's, regenerated with an added f projector that was set by agreement with VASP.", "With spin–orbit coupling a gap in r²SCAN is usually too narrow, so it needn't be nearer the real one than the gap without.", "The ground state's values with spin–orbit coupling are our DFT code's without it, plus the changes that VASP finds in r²SCAN, since our DFT code can't add it with our PAW files that hold 4f electrons in the core."], "caution": "The crystal's structure or ground state is in some doubt; see the notes after the results.", "values": {"gap_slope_with_pressure_meV_per_GPa": -45.1, "gap_slope_with_log_volume_eV": 3.38, "least_direct_gap_slope_with_log_volume_eV": 3.38, "hydrostatic_bulk_modulus_GPa": 74.8}, "structure": {"origin_choice": 2, "cell": {"a": 4.215, "c": 7.583}, "sites": [["Nd", "2c", 0.25, 0.25, 0.1963], ["Te", "2c", 0.25, 0.25, 0.6453], ["F", "2a", 0.75, 0.25, 0]], "relaxed_in": "r²SCAN", "starting_structure": "a calculated one from the Materials Project"}, "ground_state": {"method": "r²SCAN", "program": "our DFT code", "energy_above_hull_meV_per_atom": 46, "band_gap_eV": 0.86, "band_gap_with_spin_orbit_eV": 0.56, "magnetic_order_without_4f_moments": "none"}, "notes_on_the_results": {"notes": ["With 2% less and more volume (steps of 0.02 in ln V), and the shape and atoms relaxed, the pressure changes by +1.58 and −1.41 GPa, which is a bulk modulus of 74.8 GPa. Each 1% of volume changes a by 0.26% and c by 0.49%.", "The r²SCAN gap changes by −67 meV when squeezed and by +68 meV when stretched, so dE/d ln V is 3.38 eV and dE/dP is −45.1 meV per GPa.", "The gap stays direct, so the least direct gap has nearly the same slope.", "The remaining notes are on the crystal's structure and ground state.", "The ground state's band edges weren't searched for again with spin–orbit coupling, so its gap with that may be too wide.", "At its size, the gap in r²SCAN is typically 20 to 40% too narrow, by our tests, and can be under half the real one."]}, "run_times": {"this_property": ["Our DFT code, r²SCAN relaxation in a fixed cell, 7 runs (6 atoms, 294 k-points): from 11 s (1 step) to 23 s (4 steps) on 4 vCPUs (AMD EPYC), summing to 1.9 min.", "Our DFT code, r²SCAN single point with band energies, 3 runs (6 atoms, 192 k-points, bands at 24 k-points): 7 to 8 s each on 4 vCPUs (AMD EPYC), summing to 23 s.", "Together these used 8.9 vCPU-minutes."]}}